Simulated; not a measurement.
{"formula": "Ga2O3", "space_group": "R-3c", "property": "a dopant's or impurity's charge states, levels and formation energy", "of": {"defect": "Pt on Ga's site"}, "series": ["Guests on Ga's site in Ga2O3 (R-3c)", "Pt on Ga's site in different crystals"], "results": {"r²SCAN": {"method": {"name": "r²SCAN supercell at one k-point, searched from several starting structures in PBEsol, corrected for its size, and set against HSE06's band edges, with the energies of the states that are stable or nearly so from a larger supercell of 190 atoms", "program": "VASP 6.6.1 for the supercells and the alignment of the band edges, and our DFT code for the host's permittivities, gap in HSE06 and competing phases, with our own scripts for the search, the relaxations and the size correction", "known_error": "As it's run here, against 33 measured levels of 4d and 5d metals on a site (21 in Si or Ge), this method was 0.18 eV off on average, or 14% of the gap (35% at worst), and mostly too high, where guessing mid-gap is 26% off. Any that it didn't find in the gap (5) count as at its edge. That passed our mark. The tests of the method as it's run here weren't blind: the calculation, and our rules for which values count, were refined after results on those cases had been seen, though nothing was fitted to them. Formation energies were checked only for 8 interstitial 3d metals in Si, and were 0.43 eV (16%) from measured ones on average, and mostly too low.", "formation_energies": "They are VASP's, all lowered by 0.12 eV, which is our DFT code's difference from it on single points at a charge of +1, each with its own elements. That is because VASP's PAW files here are lighter."}, "values": {"host_band_gap_in_HSE06_eV": 4.64, "stable_charges": [2, 1, 0], "further_charges_may_be_stable": true, "transition_levels": [{"charges": "+2/+1", "above_valence_band_eV": 0.77, "below_conduction_band_eV": 3.87}, {"charges": "+1/0", "above_valence_band_eV": null, "below_conduction_band_eV": null}], "formation_energy_with_fermi_level_at_valence_band_top_eV": {"+2": -2.68, "+1": -1.92, "0": null, "-1": 6.72}, "formation_energy_with_fermi_level_in_mid_gap_eV": 0.4, "growth_for_these_energies": {"favours_the_defect": "most", "chemical_potentials_from_elements_at_0_K_eV": {"Pt": 0.0, "Ga": -3.53}, "in_equilibrium_with": ["O₂ gas at 1000 K and 1 bar", "elemental Pt"]}, "unpaired_electrons": {"+2": 1, "+1": 0, "0": 1}}, "bader_charges": {"method": "Bader's partition of r²SCAN's density in our DFT code, on VASP's structures and spins, in units of e. They are usually much smaller than formal charges.", "by_the_cell's_charge": {"+3": {"guest": 1.91, "atom_that_it_replaces": 2.01, "nearest_neighbours": [{"element": "O", "count": 6, "mean_charge": -1.07, "in_the_perfect_crystal": -1.34}]}, "+2": {"guest": 1.8, "atom_that_it_replaces": 2.01, "nearest_neighbours": [{"element": "O", "count": 6, "mean_charge": -1.12, "in_the_perfect_crystal": -1.34}]}, "+1": {"guest": 1.62, "atom_that_it_replaces": 2.01, "nearest_neighbours": [{"element": "O", "count": 6, "mean_charge": -1.18, "in_the_perfect_crystal": -1.34}]}}}, "second_code": {"method": "Our DFT code repeated the stable states in r²SCAN as single points on VASP's structures and spins, with its own PAW files and its own energies of the elements. It then searched each for a lower electronic state, with the spin free and the atoms held. The structures, the band edges, any change in a larger supercell and any hydrogen-like estimate are taken from the first calculation, so those aren't checked. For a localised carrier only the closed shell at its structure was repeated, since its energy is taken from that.", "levels_above_valence_band": {"(+2/+1)": {"VASP_eV": 0.77, "dft_eV": 0.81, "difference_as_percent_of_the_gap": 0.9}}, "formation_energy_from_the_elements_in_mid_gap": {"VASP_eV": 4.05, "dft_eV": 3.93, "difference_as_percent": -2.9}, "search_by_charge": {"+3": "It found no state more than 0.05 eV lower.", "+2": "It found no state more than 0.05 eV lower.", "+1": "It found no state more than 0.05 eV lower."}}, "g0w0": {"method": "Our DFT code ran G₀W₀ from r²SCAN, without spin–orbit coupling, on the host's own cell, with a k-mesh of 3×3×3, and on the defect's closed shells, with the supercell's 80 sites and one k-point. A closed shell's quasiparticle gives the level with the atoms held, and our own code corrects that for the cell's size, taking its charge as a point. VASP's energy of the relaxation that follows is added where an electron leaves, and subtracted where one arrives. A level that takes several electrons at once is the mean of its steps. These levels weren't converged in the cell's size or checked against measurements, and a d or f level can depend strongly on the functional from which G₀W₀ starts.", "host's_gap_eV": 5.33, "levels": {"(+2/+1)": {"r²SCAN's_level_as_percent_of_HSE06's_gap": 16, "G₀W₀'s_level_above_its_valence_band_eV": 0.56, "as_percent_of_its_gap": 11, "steps": [{"from_charge": 1, "to_charge": 2, "G₀W₀'s_level_with_the_atoms_held_eV": 0.04, "r²SCAN's_relaxation_energy_eV": 0.54, "change_in_a_larger_supercell_eV": -0.02}]}}}}, "HSE06": {"method": {"name": "HSE06 supercell at one k-point, with the atoms relaxed from where r²SCAN left them after a search in PBEsol, and corrected for its size, with r²SCAN's changes of energy in a larger supercell of 190 atoms", "program": "Our DFT code, after the semilocal runs in VASP 6.6.1, with our own scripts for the search, the relaxations and the size correction", "known_error": "As it's run here, against 33 measured levels of 4d and 5d metals on a site (21 in Si or Ge), this method was 0.12 eV off on average, or 10% of the gap (32% at worst), and mostly too high, where guessing mid-gap is 26% off. Any that it didn't find in the gap (6) count as at its edge. That passed our mark. The tests of the method as it's run here weren't blind: the calculation, and our rules for which values count, were refined after results on those cases had been seen, though nothing was fitted to them."}, "values": {"host_band_gap_eV": 4.64, "stable_charges": null, "transition_levels": [{"charges": "+3/+2", "above_valence_band_eV": null, "below_conduction_band_eV": null}, {"charges": "+2/+1", "above_valence_band_eV": 0.44, "below_conduction_band_eV": 4.19}, {"charges": "+1/0", "above_valence_band_eV": 3.85, "below_conduction_band_eV": 0.79}, {"charges": "0/-1", "above_valence_band_eV": 4.52, "below_conduction_band_eV": 0.12}], "capture_of_a_carrier": {"charge_before": 0, "captures": "hole", "zero_phonon_line_eV": 3.85, "relaxation_energy_eV": 1.48, "mean_phonon_energy_meV": 63, "huang_rhys_factor": 23.6, "classical_barrier_to_nonradiative_capture_eV": 0.94, "emission_peak_if_radiative_eV": 2.37, "emission_width_at_300_K_eV": 0.79}}}, "DD-RSH-CAM": {"method": {"name": "DD-RSH-CAM supercell at one k-point, with the atoms relaxed from where r²SCAN left them after a search in PBEsol, and corrected for its size, with r²SCAN's changes of energy in a larger supercell of 190 atoms", "program": "Our DFT code, after the semilocal runs in VASP 6.6.1, with our own scripts for the search, the relaxations and the size correction", "known_error": "As it's run here, against 31 measured levels of 4d and 5d metals on a site (21 in Si or Ge), this method was 0.17 eV off on average, or 13% of the gap (32% at worst), and mostly too high, where guessing mid-gap is 25% off. Any that it didn't find in the gap (6) count as at its edge. That passed our mark. It gave no value for 2 more. The tests of the method as it's run here weren't blind: the calculation, and our rules for which values count, were refined after results on those cases had been seen, though nothing was fitted to them."}, "values": {"host_band_gap_eV": 5.89, "stable_charges": null, "transition_levels": [{"charges": "+3/+2", "above_valence_band_eV": null, "below_conduction_band_eV": null}, {"charges": "+2/+1", "above_valence_band_eV": 1.21, "below_conduction_band_eV": 4.68}, {"charges": "+1/0", "above_valence_band_eV": 4.5, "below_conduction_band_eV": 1.39}, {"charges": "0/-1", "above_valence_band_eV": 5.33, "below_conduction_band_eV": 0.56}], "capture_of_a_carrier": {"charge_before": 0, "captures": "hole", "zero_phonon_line_eV": 4.5, "relaxation_energy_eV": 1.58, "mean_phonon_energy_meV": 64, "huang_rhys_factor": 24.7, "classical_barrier_to_nonradiative_capture_eV": 1.34, "emission_peak_if_radiative_eV": 2.92, "emission_width_at_300_K_eV": 0.82}}}}, "agreement": "This defect has no settled list of stable charges in HSE06 or DD-RSH-CAM, so the functionals aren't compared on those, or on whether it has donor or acceptor levels. Of the levels that can be compared, (+2/+1) differs most: r²SCAN, HSE06 and DD-RSH-CAM put it 17%, 9% and 21% of the way up their gaps, and differ by 12% of the gap. Levels that aren't settled in r²SCAN, HSE06 and DD-RSH-CAM are left out of this comparison, and may differ more. These results aren't independent: the hybrids start from r²SCAN's structures and spins, or from each other's, and try no other charge, and r²SCAN takes HSE06's band edges.", "formation_energy_from_the_elements_in_mid_gap": {"about": "The guest comes from its element at 0 K, and any atom that it replaces returns to its own, so no compound limits their chemical potentials. The Fermi level is in the middle of HSE06's gap, and each method has its own lowest charge there. The elements have r²SCAN's structures and magnetic orders in each method, but for weak moments and moves worth under 0.05 eV, and any change that r²SCAN found in a larger supercell is added in each. Unless it's noted otherwise, the r²SCAN and rev-vdW-DF2 values are VASP's, shifted by our DFT code's difference from it on single points in r²SCAN. The HSE06 value comes from the same code and supercells as its levels, with no dispersion forces. The rev-vdW-DF2 value comes from single points in VASP on r²SCAN's structures and spins, at each charge within 0.5 eV of the lowest in r²SCAN. HSE06's and rev-vdW-DF2's formation energies haven't been checked against measurements. HSE06's value rests on elemental Pt, and a hybrid is poorly suited to a metal with partly filled d bands.", "r²SCAN": {"program": "VASP, shifted towards our DFT code", "charge": 1, "energy_eV": 3.93}, "HSE06": {"program": "our DFT code", "charge": 1, "energy_eV": 3.81, "by_charge_with_fermi_level_at_valence_band_top_eV": {"+2": 1.04, "+1": 1.49, "0": 5.34, "−1": 9.86}}, "rev-vdW-DF2": {"program": "VASP, shifted towards our DFT code", "charge": 1, "energy_eV": 3.77}, "agreement": {"on_the_sign": "they agree", "spread_eV": 0.16, "spread_as_percent_of_the_mean_size": 4}}, "explaining_quantities": {"about": "These are for the first supercell, and the charges that came out stable, except those whose energy is only an estimate. Each functional relaxes from the last one's structure, and stops once it's predicted to gain under 8 meV more (16 in r²SCAN, after its first step), so distances may be a few hundredths of an Å off its own minimum, or still the last one's. One k-point can split bonds that should be equal, by as much as 6% for a soft centre in a narrow gap, and so a splitting of that size doesn't show a real distortion. A guest's move off its site may be false too. Orbitals are Kohn–Sham ones at the supercell's one k-point, which misses the band edges, and count from that functional's own valence-band top with no correction for the cell's charge, so they aren't transition levels. The nearest atoms needn't all be bonded.", "host_band_edges_on_r²SCAN's_structure_with_the_mean_potentials_aligned": {"r²SCAN": {"valence_band_top_eV": 0.0, "conduction_band_bottom_eV": 3.54}, "HSE06": {"valence_band_top_eV": -0.8, "conduction_band_bottom_eV": 3.83}}, "host_static_permittivity_in_r²SCAN_principal_values": [12.3, 12.3, 18.1], "r²SCAN": {"moments_and_shares": "within VASP's atomic spheres", "nearest_atoms_of_the_replaced_atom_Å": {"O": [1.93, 1.93, 1.93, 2.07, 2.07, 2.07]}, "by_charge": {"+3": {"is_settled": false, "nearest_atoms_Å": {"O": [1.95, 1.95, 1.96, 1.98, 1.98, 1.99]}, "guest_off_its_site_Å": 0.17, "largest_move_of_a_host_atom_Å": 0.21, "the_cell's_moment_μB": 2, "moment_on_the_guest_μB": 0.52, "highest_filled_orbital": {"eV": 0.01, "percent_on_the_guest": 26}, "lowest_empty_orbital": {"eV": 0.17, "percent_on_the_guest": 28}}, "+2": {"nearest_atoms_Å": {"O": [1.97, 1.99, 1.99, 1.99, 2.0, 2.0]}, "guest_off_its_site_Å": 0.15, "largest_move_of_a_host_atom_Å": 0.17, "the_cell's_moment_μB": 1, "moment_on_the_guest_μB": 0.34, "highest_filled_orbital": {"eV": 0.13, "percent_on_the_guest": 30}, "lowest_empty_orbital": {"eV": 0.36, "percent_on_the_guest": 37}}, "+1": {"nearest_atoms_Å": {"O": [2.02, 2.02, 2.02, 2.02, 2.02, 2.02]}, "guest_off_its_site_Å": 0.13, "largest_move_of_a_host_atom_Å": 0.13, "the_cell's_moment_μB": 0, "highest_filled_orbital": {"eV": 0.32, "percent_on_the_guest": 42}, "lowest_empty_orbital": {"eV": 3.67, "percent_on_the_guest": 55}}, "0": {"is_settled": false, "nearest_atoms_Å": {"O": [2.03, 2.03, 2.05, 2.05, 2.18, 2.23]}, "guest_off_its_site_Å": 0.08, "largest_move_of_a_host_atom_Å": 0.23, "percent_of_the_trapped_carrier_on_the_guest": 54}}}, "HSE06": {"moments_and_shares": "Hirshfeld's and Voronoi's, in our DFT code", "nearest_atoms_of_the_replaced_atom_Å": {"O": [1.93, 1.93, 1.93, 2.07, 2.07, 2.07]}, "by_charge": {"+3": {"is_settled": false, "nearest_atoms_Å": {"O": [1.89, 1.9, 1.96, 1.96, 1.97, 1.99]}, "guest_off_its_site_Å": 0.18, "largest_move_of_a_host_atom_Å": 0.24, "the_cell's_moment_μB": 2, "moment_on_the_guest_μB": 0.53, "highest_filled_orbital": {"eV": -0.06, "percent_on_the_guest": 20}, "lowest_empty_orbital": {"eV": 1.26, "percent_on_the_guest": 23}}, "+2": {"is_settled": false, "nearest_atoms_Å": {"O": [1.9, 1.98, 1.98, 1.98, 1.99, 2.01]}, "guest_off_its_site_Å": 0.15, "largest_move_of_a_host_atom_Å": 0.2, "the_cell's_moment_μB": 1, "moment_on_the_guest_μB": 0.36, "highest_filled_orbital": {"eV": 0.07, "percent_on_the_guest": 23}, "lowest_empty_orbital": {"eV": 1.5, "percent_on_the_guest": 33}}, "+1": {"is_settled": false, "nearest_atoms_Å": {"O": [1.99, 1.99, 1.99, 2.0, 2.0, 2.0]}, "guest_off_its_site_Å": 0.13, "largest_move_of_a_host_atom_Å": 0.14, "the_cell's_moment_μB": 0, "highest_filled_orbital": {"eV": 0.32, "percent_on_the_guest": 33}, "lowest_empty_orbital": {"eV": 5.25, "percent_on_the_guest": 45}}, "0": {"is_settled": false, "nearest_atoms_Å": {"O": [2.01, 2.02, 2.03, 2.04, 2.19, 2.23]}, "guest_off_its_site_Å": 0.09, "largest_move_of_a_host_atom_Å": 0.24, "the_cell's_moment_μB": 1, "moment_on_the_guest_μB": 0.62, "highest_filled_orbital": {"eV": 2.75, "percent_on_the_guest": 47}, "lowest_empty_orbital": {"eV": 5.52, "percent_on_the_guest": 54}}, "-1": {"is_settled": false, "nearest_atoms_Å": {"O": [2.01, 2.01, 2.06, 2.07, 2.4, 2.52]}, "guest_off_its_site_Å": 0.09, "largest_move_of_a_host_atom_Å": 0.56, "the_cell's_moment_μB": 0, "highest_filled_orbital": {"eV": 3.37, "percent_on_the_guest": 57}, "lowest_empty_orbital": {"eV": 5.9, "percent_on_the_guest": 4}}}}, "DD-RSH-CAM": {"moments_and_shares": "Hirshfeld's and Voronoi's, in our DFT code", "nearest_atoms_of_the_replaced_atom_Å": {"O": [1.93, 1.93, 1.93, 2.07, 2.07, 2.07]}, "by_charge": {"+3": {"is_settled": false, "nearest_atoms_Å": {"O": [1.92, 1.92, 1.95, 1.96, 1.98, 1.99]}, "guest_off_its_site_Å": 0.21, "largest_move_of_a_host_atom_Å": 0.23, "the_cell's_moment_μB": 2, "moment_on_the_guest_μB": 0.25, "highest_filled_orbital": {"eV": -0.07, "percent_on_the_guest": 19}, "lowest_empty_orbital": {"eV": 3.45, "percent_on_the_guest": 9}}, "+2": {"is_settled": false, "nearest_atoms_Å": {"O": [1.91, 1.96, 1.98, 1.99, 1.99, 1.99]}, "guest_off_its_site_Å": 0.18, "largest_move_of_a_host_atom_Å": 0.21, "the_cell's_moment_μB": 1, "moment_on_the_guest_μB": 0.17, "highest_filled_orbital": {"eV": 0.03, "percent_on_the_guest": 21}, "lowest_empty_orbital": {"eV": 3.54, "percent_on_the_guest": 15}}, "+1": {"is_settled": false, "nearest_atoms_Å": {"O": [1.99, 1.99, 1.99, 2.01, 2.01, 2.01]}, "guest_off_its_site_Å": 0.15, "largest_move_of_a_host_atom_Å": 0.14, "the_cell's_moment_μB": 0, "highest_filled_orbital": {"eV": 0.17, "percent_on_the_guest": 27}, "lowest_empty_orbital": {"eV": 6.65, "percent_on_the_guest": 44}}, "0": {"is_settled": false, "nearest_atoms_Å": {"O": [2.02, 2.02, 2.03, 2.03, 2.2, 2.23]}, "guest_off_its_site_Å": 0.09, "largest_move_of_a_host_atom_Å": 0.23, "the_cell's_moment_μB": 1, "moment_on_the_guest_μB": 0.65, "highest_filled_orbital": {"eV": 2.56, "percent_on_the_guest": 45}, "lowest_empty_orbital": {"eV": 6.99, "percent_on_the_guest": 52}}, "-1": {"is_settled": false, "nearest_atoms_Å": {"O": [2.02, 2.02, 2.06, 2.07, 2.42, 2.5]}, "guest_off_its_site_Å": 0.08, "largest_move_of_a_host_atom_Å": 0.52, "the_cell's_moment_μB": 0, "highest_filled_orbital": {"eV": 3.41, "percent_on_the_guest": 58}, "lowest_empty_orbital": {"eV": 7.23, "percent_on_the_guest": 2}}}}}, "structure": {"host": {"relaxed_in": "r²SCAN", "relaxed_by": "our DFT code", "cell": {"a": 4.986, "c": 13.444}, "sites": [["Ga", "12c", 0, 0, 0.1446], ["O", "18e", 0.3036, 0, 0.25]], "starting_structure": "a measured one from the Crystallography Open Database"}, "defect_in_r²SCAN": {"supercell_vectors_Å": [[-4.986, -8.635, 0.0], [-9.971, 0.0, 0.0], [-4.986, -2.878, -8.962]], "the_16_nearest_atoms_from_the_guest_by_charge_Å": {"+3, not settled": [["O", 0.76, -1.5, -0.98], ["O", 0.92, 1.43, -0.97], ["O", -1.69, 0.06, -0.99], ["O", 1.54, 0.04, 1.25], ["O", -0.8, 1.3, 1.27], ["O", -0.73, -1.35, 1.26], ["Ga", -0.01, 0.0, 2.88], ["Ga", -0.01, -2.99, 0.43], ["Ga", -2.58, 1.52, 0.43], ["Ga", 2.61, 1.48, 0.43], ["O", -1.75, 2.73, -0.98], ["O", 3.24, 0.15, -0.99], ["O", -1.48, -2.88, -0.99], ["Ga", 2.55, -1.43, -1.85], ["Ga", -0.04, 2.91, -1.86], ["Ga", -2.51, -1.51, -1.85]], "+2": [["O", -1.71, 0.08, -0.97], ["O", 0.95, 1.44, -0.98], ["O", 0.79, -1.55, -0.97], ["O", 1.53, 0.03, 1.27], ["O", -0.73, -1.35, 1.28], ["O", -0.79, 1.32, 1.28], ["Ga", 0.0, 0.01, 2.86], ["Ga", 0.0, -2.97, 0.43], ["Ga", -2.56, 1.5, 0.44], ["Ga", 2.58, 1.48, 0.43], ["O", -1.74, 2.73, -0.97], ["O", -1.49, -2.88, -0.97], ["O", 3.25, 0.15, -0.97], ["Ga", -0.03, 2.91, -1.83], ["Ga", 2.54, -1.42, -1.83], ["Ga", -2.5, -1.49, -1.83]], "+1": [["O", -1.77, 0.12, -0.96], ["O", 0.79, -1.59, -0.96], ["O", 0.99, 1.48, -0.96], ["O", -0.74, -1.35, 1.31], ["O", -0.79, 1.32, 1.31], ["O", 1.54, 0.03, 1.31], ["Ga", 0.0, 0.0, 2.83], ["Ga", 0.01, -2.94, 0.44], ["Ga", -2.55, 1.47, 0.44], ["Ga", 2.55, 1.48, 0.44], ["O", -1.5, -2.88, -0.96], ["O", 3.25, 0.14, -0.96], ["O", -1.74, 2.75, -0.96], ["Ga", -2.5, -1.46, -1.8], ["Ga", 2.52, -1.43, -1.8], ["Ga", -0.01, 2.9, -1.8]], "0, not settled": [["O", 0.78, -1.62, -0.93], ["O", 1.01, 1.49, -0.93], ["O", -0.8, 1.34, 1.34], ["O", -0.75, -1.35, 1.35], ["O", -1.95, 0.16, -0.96], ["O", 1.63, 0.06, 1.52], ["Ga", 0.03, 0.0, 2.81], ["Ga", 2.51, 1.45, 0.52], ["Ga", 0.0, -2.92, 0.5], ["Ga", -2.55, 1.45, 0.47], ["O", 3.23, 0.13, -0.89], ["Ga", 2.5, -1.44, -1.74], ["Ga", -0.03, 2.89, -1.74], ["O", -1.53, -2.87, -0.91], ["O", -1.76, 2.76, -0.91], ["Ga", -2.53, -1.45, -1.74]]}}}, "notes": {"on all the methods": ["Charges from +3 to −1 were calculated, in a supercell of 80 atoms whose images lie 10.0 Å apart. There, at one mean-value k-point, away from Γ, VASP relaxed 41 defect structures with PBEsol, and then, with r²SCAN, the best at each charge that the defect held. A relaxation stops, often at its first step in the second functional, once it is predicted to gain under 4 meV more in the first or 8 meV in the second (16 after its first step), and that gain is counted. One that runs out of steps may have up to 50 meV left. The size correction (after Kumagai and Oba) uses a static permittivity of 12.3 to 18.1 by axis. Of the structures in PBEsol, 12 began from random distortions, at charges of +3, +2 and +1. Where PBEsol left other forms near the best there, the lowest few were relaxed in r²SCAN too. Last, three in PBEsol began from the best structure of a nearby charge. That stage found no clearly lower state that is counted.", "Only the nearest neighbours are listed, so longer bonds may be left out.", "Every value leaves out spin–orbit coupling, which in r²SCAN hardly changes the host's gap. It is strong in the 5d shell of Pt, so any level or spin that involves that shell is less sure.", "The host was relaxed with its symmetry kept. On a coarser k-mesh that both codes took, VASP's gap with the supercell's PAW files differs from our DFT code's in HSE06 by −0.019 eV (−0.4%), and in DD-RSH-CAM by −0.041 eV (−0.7%). The conduction-band bottom is set by our DFT code's gap, so depths below it from VASP's cells would change by as much against VASP's own.", "DD-RSH-CAM's share of exact exchange comes from the electronic permittivity in r²SCAN, and wasn't made self-consistent. Fitted to the screening in the random-phase approximation on r²SCAN's bands, its inverse range is 1.53 Å⁻¹.", "The search can still miss a lower structure. In 91 settled defects of a random sample, twelve further random starting structures at each charge that they held lowered the least energy at some Fermi level by over 0.1 eV in 11, in r²SCAN's first supercell. The median of those falls was 0.4 eV (17% of the gap), and the largest 1.9 eV. Counting unstable charges too, 27 of 424 states fell by over 0.1 eV. This record's values include no such further random structures.", "To scale any error here, 0.1 eV is 2.2% of this crystal's gap in HSE06. The tests and other runs of ours that the methods' notes cite mostly used earlier builds of the programs."], "on r²SCAN": ["Aligned by the mean electrostatic potential, HSE06's valence-band top lies 0.80 eV below r²SCAN's, and its conduction-band bottom 0.29 eV above r²SCAN's, whose gap is 3.54 eV with the supercell's settings. Unless it is said below, a deep level stays put while those edges move, so its depth changes by that edge's shift.", "With r²SCAN, VASP also relaxed the states that are stable or nearly so in a larger supercell, of 190 atoms whose images lie 13.3 Å apart, and corrected them likewise. That changed their energies by −0.03 eV at +3, +0.02 eV at +2, 0.00 eV at +1 and 0.00 eV at 0 with the electron trapped. The results include those changes, while the structures and the relaxation that follows a capture are the first cell's. Any other charge takes the change of the nearest one that was repeated without a trapped carrier. Counting from the valence-band top, the first cell alone gave (+3/+2) at 0.35 eV; (+2/+1) at 0.79 eV; (+1/0) at 3.27 eV. Not all of that is settled.", "It isn't known whether the defect can turn negative.", "At a charge of +1, it has 6 O at 2.02 Å, where Ga had 6 O at 1.93 to 2.07 Å. At a charge of +2, with one unpaired electron and 53% of the atoms' spin on one Pt and one O, it has 6 O at 1.97 to 2.00 Å, where Ga had 6 O at 1.93 to 2.07 Å. At a charge of +3, with two unpaired electrons and 53% of the atoms' spin on one Pt and two O, it has 6 O at 1.95 to 1.99 Å, where Ga had 6 O at 1.93 to 2.07 Å. At a charge of 0 the defect has the localised electron. 54% of its orbital is on one Pt, with 30% in all on two O nearby. The Pt's 6 bonds to O, of 2.02 Å, lengthen by between 0.01 and 0.21 Å.", "At a charge of −1 it or the atoms near it can rearrange, but the best such structure that was found misses being stable by 0.72 eV where it comes nearest: it has 5 O at 2.03 to 2.40 Å, where Ga had 6 O at 1.93 to 2.07 Å (of which 1 O is now 2.56 Å away).", "The following capture's numbers are only for information, and aren't settled, since the energy of one of its two charges isn't. At a charge of 0 the defect can capture a hole from the valence-band top, which frees 3.28 eV. The atoms then move, by 1.9 amu^½ Å in mass-weighted distance, and give 1.25 eV to phonons, so the emission peaks at 2.03 eV. Of that relaxation, 0.36 eV is the correction for the cell's size, mostly for the ions' polarisation beyond it. The motion and its forces are only those within the cell. By the forces that set off that motion, the phonons' mean energy is 62 meV, and so the Huang–Rhys factor is 20. That makes the band 0.65 eV wide at half its height in the cold, and 0.72 eV at 300 K. The two states' parabolas cross 0.83 eV up, which is the classical barrier to capture without light. Any error in HSE06's gap passes into these energies.", "Where Pt has a partly filled d or f shell, its levels are less sure, since r²SCAN misplaces such a shell.", "At a charge of 0 the electron settles deeply on Pt, whose empty levels r²SCAN may put far too low, so that charge's energy and levels aren't settled. At a charge of +3, but for the move of the valence-band top to HSE06's, holes are bound hardly more deeply than in the perfect crystal, if at all, and may lie on the host. So that charge isn't counted. Whether a charge more positive than +2 is stable isn't known, since that turns on an energy that this method can't give.", "These numbers aren't settled, and are only for information. With the Fermi level at the valence-band top, the formation energy came out at −3.08 eV at a charge of +3 and 1.36 eV at 0. A localised carrier's energy is from an orbital of the distorted cell without it, and moves with its band edge from r²SCAN to HSE06. Counted from the valence-band top, the runs put the level (+3/+2) at 0.40 eV and the level (+1/0) at 3.28 eV.", "O₂ is taken as no richer than at 1000 K and 1 bar, and all else is at 0 K. With the Fermi level less than 1.92 eV above the valence-band top its energy is below zero, so it would form until it had pushed the Fermi level back.", "The level (+2/+1) lies inside r²SCAN's own valence band, and would leave the gap if it moved with that edge to HSE06's. HSE06 often makes so wide a gap too narrow, by a few tenths of an eV or, in the widest, by over 2 eV, so levels may lie further from one edge or both than is given, and one just inside the true gap may be missed. The edges' error also passes into the formation energies of charged states, and of those with a shallow or localised carrier.", "The chemical potentials rest on energies at 0 K in r²SCAN, by our DFT code, of the elements, the host and any competing phases, each relaxed within its symmetry and searched for lower magnetic states in small cells. Those phases were picked from lists of known and predicted crystals by earlier calculations and learned potentials' estimates, so one may have been missed. Unmeasured cells that seem to be only the host with a little of the guest weren't counted."], "on HSE06": ["Our DFT code then relaxed the perfect cell and six of the defect's structures in HSE06, on the same lattice. The perfect cell's atoms hardly moved. The valence-band top and the gap of 4.64 eV are HSE06's by our DFT code for the crystal's own cell, whose atoms were relaxed likewise, but on a k-mesh and with its symmetry kept. That hardly changed the gap.", "The study in r²SCAN has these doubts. At a charge of 0 the electron settles deeply on Pt, whose empty levels r²SCAN may put far too low, so that charge's energy and levels aren't settled. At a charge of +3, but for the move of the valence-band top to HSE06's, holes are bound hardly more deeply than in the perfect crystal, if at all, and may lie on the host. So that charge isn't counted. Whether a charge more positive than +2 is stable isn't known, since that turns on an energy that this method can't give. The hybrid started only from its structures, so a level beside a charge of +3 isn't settled here either.", "At each structure's end our DFT code searched for a lower electronic state, with the net spin free. The atoms were held in that search, so it can miss a state that is lower only once they have moved. For the states that count it found none more than 0.03 eV lower.", "With r²SCAN, VASP also relaxed the states that are stable or nearly so in a larger supercell, of 190 atoms whose images lie 13.3 Å apart, and corrected them likewise. That changed their energies by −0.03 eV at +3, +0.02 eV at +2, 0.00 eV at +1 and 0.00 eV at 0. HSE06 wasn't run in that cell, and its energies at those charges are given the same changes. Any other charge takes the change of the nearest one that was repeated without a trapped carrier. Where its own electron is spread and not trapped, that state takes the change of the one without it.", "As the Fermi level rises through the gap, the defect's charge seems to go from +3 to +2, then +1, then 0, then −1. (+3/+2) isn't settled, and came out 0.00 eV above the valence-band top and 4.63 eV below the conduction-band bottom. (+2/+1) lies 0.44 eV above the valence-band top and 4.19 eV below the conduction-band bottom. (+1/0) lies 3.85 eV above the valence-band top and 0.79 eV below the conduction-band bottom. (0/−1) lies 4.52 eV above the valence-band top and 0.12 eV below the conduction-band bottom.", "Counting from the valence-band top, the study from r²SCAN's energies, in the same gap, has (+3/+2) at 0.40 eV; (+2/+1) at 0.76 eV; (+1/0) at 3.28 eV. That study's energy at a charge of 0 isn't plain r²SCAN's, whose self-interaction tends to spread a carrier. The trapped electron's energy is taken from its orbital, as calculated in the same structure without that carrier. Not all of that study's levels are settled.", "At a charge of +1, it has 6 O at 2.00 Å, where Ga had 6 O at 1.93 to 2.07 Å. At a charge of +2, with one unpaired electron and 75% of the atoms' spin on one O and one Pt, it has 6 O at 1.90 to 2.01 Å, where Ga had 6 O at 1.93 to 2.07 Å. At a charge of 0, with one unpaired electron and 61% of the atoms' spin on one Pt, it has 6 O at 2.01 to 2.23 Å, where Ga had 6 O at 1.93 to 2.07 Å. At a charge of +3, with two unpaired electrons and 76% of the atoms' spin on one Pt and two O, it has 6 O at 1.89 to 1.99 Å, where Ga had 6 O at 1.93 to 2.07 Å. At a charge of −1, it has 5 O at 2.01 to 2.40 Å, where Ga had 6 O at 1.93 to 2.07 Å (of which 1 O is now 2.52 Å away).", "The defect's own relaxation in HSE06 gained 0.20 eV at +3, 0.13 eV at +2, 0.04 eV at +1, 0.01 eV at 0 and 0.05 eV at −1. With self-interaction taken out, the study in r²SCAN traps an electron 1.36 eV from the conduction-band bottom, at a charge of 0. Methods can differ by half an eV or more on such a carrier, even on one structure.", "At a charge of 0 the defect can capture a hole from the valence-band top, which frees 3.85 eV. The atoms then move, by 2.0 amu^½ Å in mass-weighted distance, and give 1.48 eV to phonons, so the emission peaks at 2.37 eV. Of that relaxation, 0.37 eV is the correction for the cell's size, mostly for the ions' polarisation beyond it. The motion and its forces are only those within the cell. By the forces that set off that motion, the phonons' mean energy is 63 meV, and so the Huang–Rhys factor is 24. That makes the band 0.72 eV wide at half its height in the cold, and 0.79 eV at 300 K. The two states' parabolas cross 0.94 eV up, which is the classical barrier to capture without light. Any error in HSE06's gap passes into these energies. Stiff modes rule the phonons' mean energy, so the Huang–Rhys factor is a lower bound. This isn't the light of a transition within Pt's own d or f shells, which wasn't calculated. This hybrid's light, as it's calculated here, wasn't checked against measurement.", "Where Pt has a partly filled d or f shell, its levels are less sure, since its starting structures and spins come from semilocal functionals, and a hybrid too can misplace such a shell. That near the valence-band top, and at so high a charge, (+3/+2) may not lie in the gap at all, given the error of the correction for the cell's size.", "No starting structure put a second electron into the first one's distortion, so a state with two may lie lower than any here, which would deepen its level or add one.", "HSE06 often makes so wide a gap too narrow, by a few tenths of an eV or, in the widest, by over 2 eV, so levels may lie further from one edge or both than is given, and one just inside the true gap may be missed.", "The search can miss holes that are trapped on separate anions, and the hybrid was given a further start for them only where its notes say so, on one choice of atoms. So a state with several holes may lie lower than any here, by some tenths of an eV or more, which would move or add levels on the valence band's side."], "on DD-RSH-CAM": ["Our DFT code then relaxed the perfect cell and six of the defect's structures in DD-RSH-CAM, on the same lattice. The perfect cell's atoms moved by up to 0.01 Å, which gained 0.00 eV, and the defect's structures were given the same moves beforehand. The valence-band top and the gap of 5.89 eV are DD-RSH-CAM's by our DFT code for the crystal's own cell, whose atoms were relaxed likewise, but on a k-mesh and with its symmetry kept. That hardly changed the gap. DD-RSH-CAM's share of exact exchange falls from 100% at short range to 25% at long range, which is the inverse of the crystal's electronic permittivity, and is half way between at 0.3 Å.", "The study in r²SCAN has these doubts. At a charge of 0 the electron settles deeply on Pt, whose empty levels r²SCAN may put far too low, so that charge's energy and levels aren't settled. At a charge of +3, but for the move of the valence-band top to HSE06's, holes are bound hardly more deeply than in the perfect crystal, if at all, and may lie on the host. So that charge isn't counted. Whether a charge more positive than +2 is stable isn't known, since that turns on an energy that this method can't give. The hybrid started only from its structures, so a level beside a charge of +3 isn't settled here either.", "At each structure's end our DFT code searched for a lower electronic state, with the net spin free. The atoms were held in that search, so it can miss a state that is lower only once they have moved. For the states that count it found none more than 0.03 eV lower.", "With r²SCAN, VASP also relaxed the states that are stable or nearly so in a larger supercell, of 190 atoms whose images lie 13.3 Å apart, and corrected them likewise. That changed their energies by −0.03 eV at +3, +0.02 eV at +2, 0.00 eV at +1 and 0.00 eV at 0. DD-RSH-CAM wasn't run in that cell, and its energies at those charges are given the same changes. Any other charge takes the change of the nearest one that was repeated without a trapped carrier. Where its own electron is spread and not trapped, that state takes the change of the one without it.", "As the Fermi level rises through the gap, the defect's charge seems to go from +3 to +2, then +1, then 0, then −1. (+3/+2) isn't settled, and came out 0.96 eV above the valence-band top and 4.93 eV below the conduction-band bottom. (+2/+1) lies 1.21 eV above the valence-band top and 4.68 eV below the conduction-band bottom. (+1/0) lies 4.50 eV above the valence-band top and 1.39 eV below the conduction-band bottom. (0/−1) lies 5.33 eV above the valence-band top and 0.56 eV below the conduction-band bottom.", "Counting from the valence-band top, the study from r²SCAN's energies, in HSE06's gap of 4.6 eV, has (+3/+2) at 0.40 eV; (+2/+1) at 0.76 eV; (+1/0) at 3.28 eV. That puts (+3/+2) 4.24 eV, (+2/+1) 3.87 eV and (+1/0) 1.36 eV below HSE06's conduction-band bottom. That study's energy at a charge of 0 isn't plain r²SCAN's, whose self-interaction tends to spread a carrier. The trapped electron's energy is taken from its orbital, as calculated in the same structure without that carrier. Not all of that study's levels are settled.", "At a charge of +1, it has 6 O at 2.00 Å, where Ga had 6 O at 1.93 to 2.07 Å. At a charge of +2, with one unpaired electron and 71% of the atoms' spin on one O, it has 6 O at 1.91 to 1.99 Å, where Ga had 6 O at 1.93 to 2.07 Å. At a charge of 0, with one unpaired electron and 64% of the atoms' spin on one Pt, it has 6 O at 2.02 to 2.23 Å, where Ga had 6 O at 1.93 to 2.07 Å. At a charge of +3, with two unpaired electrons and 76% of the atoms' spin on two O, it has 6 O at 1.92 to 1.99 Å, where Ga had 6 O at 1.93 to 2.07 Å. At a charge of −1, it has 5 O at 2.02 to 2.42 Å, where Ga had 6 O at 1.93 to 2.07 Å (of which 1 O is now 2.50 Å away).", "The defect's own relaxation in DD-RSH-CAM gained 0.62 eV at +3, 0.39 eV at +2, 0.06 eV at +1, 0.05 eV at 0 and 0.08 eV at −1. With self-interaction taken out, the study in r²SCAN traps an electron 1.36 eV from the conduction-band bottom, at a charge of 0. Methods can differ by half an eV or more on such a carrier, even on one structure.", "At a charge of 0 the defect can capture a hole from the valence-band top, which frees 4.50 eV. The atoms then move, by 2.1 amu^½ Å in mass-weighted distance, and give 1.58 eV to phonons, so the emission peaks at 2.92 eV. Of that relaxation, 0.38 eV is the correction for the cell's size, mostly for the ions' polarisation beyond it. The motion and its forces are only those within the cell. By the forces that set off that motion, the phonons' mean energy is 64 meV, and so the Huang–Rhys factor is 25. That makes the band 0.75 eV wide at half its height in the cold, and 0.82 eV at 300 K. The two states' parabolas cross 1.3 eV up, which is the classical barrier to capture without light. Any error in DD-RSH-CAM's gap passes into these energies. Stiff modes rule the phonons' mean energy, so the Huang–Rhys factor is a lower bound. This isn't the light of a transition within Pt's own d or f shells, which wasn't calculated. This hybrid's light, as it's calculated here, wasn't checked against measurement.", "Where Pt has a partly filled d or f shell, its levels are less sure, since its starting structures and spins come from semilocal functionals, and a hybrid too can misplace such a shell.", "No starting structure put a second electron into the first one's distortion, so a state with two may lie lower than any here, which would deepen its level or add one.", "In our tests on oxides of Zn, Cd or main-group metals, DD-RSH-CAM's gap was usually wider than the measured one, in nine of them by 0.7 eV on average. So this gap may be too wide, and levels may lie nearer one edge or both than is given.", "The search can miss holes that are trapped on separate anions, and the hybrid was given a further start for them only where its notes say so, on one choice of atoms. So a state with several holes may lie lower than any here, by some tenths of an eV or more, which would move or add levels on the valence band's side.", "No charge more positive than +3 was calculated, though it may reach one, so a level may be missing, and the formation energy too high."]}, "run_times": ["HSE06 single point, with a search for lower states, in our DFT code, 2 runs (80 atoms): 212 to 242 s each on 8 vCPUs (AMD EPYC, Intel Xeon).", "HSE06 relaxation, with a search for lower states, in our DFT code, 7 runs (80 atoms): 111 to 3,194 s each on 8 vCPUs (AMD EPYC, Intel Xeon).", "HSE06 band edges of the host in our DFT code (10 atoms): 11 s on 16 vCPUs (AMD EPYC).", "HSE06 relaxation of the host's own cell in our DFT code (10 atoms): 19 s on 8 vCPUs (AMD EPYC).", "DD-RSH-CAM single point, with a search for lower states, in our DFT code, 2 runs (80 atoms): 341 to 554 s each on 8 vCPUs (AMD EPYC, Intel Xeon).", "DD-RSH-CAM relaxation, with a search for lower states, in our DFT code, 7 runs (80 atoms): 235 to 2,669 s each on 8 vCPUs (AMD EPYC, Intel Xeon).", "DD-RSH-CAM band edges of the host in our DFT code (10 atoms): 16 s on 16 vCPUs (AMD EPYC).", "DD-RSH-CAM relaxation of the host's own cell in our DFT code (10 atoms): 51 s on 8 vCPUs (AMD EPYC).", "DD-RSH-CAM band edges of the host in our DFT code (10 atoms): 34 s on 8 vCPUs (AMD EPYC).", "HSE06 single point of a reference in our DFT code, 2 runs (1 to 4 atoms): 17 to 37 s each on 8 vCPUs (AMD EPYC).", "r²SCAN single point, with a search for lower states, in our DFT code, 5 runs (80 atoms): 136 to 384 s each on 8 vCPUs (Intel Xeon).", "r²SCAN single point of a reference in our DFT code, 2 runs (1 to 4 atoms): 3 to 5 s each on 8 vCPUs (AMD EPYC).", "G₀W₀ of the host in our DFT code (10 atoms): 12 s on 16 vCPUs (Intel Xeon).", "G₀W₀ of a doped supercell in our DFT code (80 atoms): 151 s on 16 vCPUs (Intel Xeon)."]}